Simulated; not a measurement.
{"formula": "Cu2InGaS4", "space_group": "I-42m", "property": "piezoelectric response", "method": {"name": "r²SCAN, from the Berry phases and stresses of strained cells, the Born charges and the vibrations at Γ, at 0 K", "program": "dft", "known_error": "In our tests of r²SCAN on three crystals like wurtzite, d₃₃ was 2 to 20% from the measured one, and a soft crystal's coefficients, or those whose electrons' and atoms' parts largely cancel, can be much further off."}, "notes": ["The coefficients are the independent ones of one domain, in Voigt's notation, with x along a and y in the plane of a and b. e is for a held strain, and d for a free crystal.", "The remaining notes are on the crystal's structure and ground state.", "r²SCAN puts Cu's and Ag's filled d levels too high, so such a compound's gap is typically 0.6 to 1.1 eV too narrow, and can close."], "caution": "Some of these results are doubtful; see the notes after them.", "values": {"largest_longitudinal_e_C_per_m2": 0.22, "largest_longitudinal_d_pC_per_N": 2.5, "largest_shear_d_pC_per_N": 5.4, "size_of_hydrostatic_d_pC_per_N": 0.0, "largest_longitudinal_g_mV_m_per_N": 26.1, "largest_thickness_coupling_k2_percent": 0.4, "largest_shear_thickness_coupling_k2_percent": 1.3, "largest_clamped_film_e31f_C_per_m2": 0.24, "largest_harvesting_figure_GPa": 0.6, "e_C_per_m2": {"e14": -0.24, "e36": -0.11}, "d_pC_per_N": {"d14": -5.4, "d36": -2.3}, "elastic_constants_GPa": {"C11": 108, "C12": 70.7, "C13": 65.9, "C33": 104, "C44": 44.1, "C66": 48.4}}, "structure": {"cell": {"a": 5.427, "c": 10.775}, "sites": [["Cu", "4d", 0, 0.5, 0.25], ["In", "2a", 0, 0, 0], ["Ga", "2b", 0, 0, 0.5], ["S", "8i", 0.2346, 0.2346, 0.3672]], "relaxed_in": "r²SCAN", "starting_structure": "a calculated one from the Alexandria database"}, "ground_state": {"method": "r²SCAN", "program": "dft", "energy_above_hull_meV_per_atom": 3, "magnetic_order": "none"}, "notes_on_the_results": {"notes": ["The longitudinal e is largest in size along (x, y, z) = (0.58, 0.58, 0.58), at −0.22 C/m². Of that, +0.72 comes from the electrons with the atoms held, and −0.94 from the atoms' shifts.", "A plate's most nearly longitudinal thickness vibration has a coupling k² of up to 0.4%, with the plate's normal along (x, y, z) = (0.57, 0.57, 0.59). Along it, the static permittivity with the cell held is 10.7, and the stiffness against stretching is 141 GPa. A shear thickness vibration's k² is up to 1.3%, with the normal along the lattice's [110]. Its motion is along (x, y, z) = (0.00, 0.00, 1.00), with an e of 0.24 C/m² in size and a stiffness at zero field of 44.1 GPa. The static permittivity along that normal is 11.1.", "In a film that its substrate holds in the plane, the transverse coefficient e₃₁,f, which is the charge on its faces for a stretch in the plane, is up to 0.24 C/m² in size, with the film's normal along a. With that normal, e₃₁,f is −0.24 C/m² for a stretch along (x, y, z) = (0.00, 0.71, 0.71), against +0.24 for one across that. Of the −0.24, +0.65 comes from the electrons with the atoms held, and −0.89 from the atoms' shifts, to which the vibration at 241 cm⁻¹ (72% S and 21% Cu, by kinetic energy) gives −0.47. The harvesting figure e₃₁,f²/ε is up to 0.6 GPa, with the normal along a, where the film's relative permittivity is 11.1.", "In size, the largest longitudinal d is 2.5 pC/N, along (x, y, z) = (0.58, 0.58, 0.58). The largest voltage coefficient g of a plate with electrodes on its faces, which is d over the free crystal's permittivity, both along its normal, is 26.1 mV m/N, along (x, y, z) = (0.57, 0.57, 0.59). The largest shear coefficient of any cut is 5.4 pC/N in size, with the field along a, and the shear in the plane normal to the field. The crystal isn't polar, so an equal pressure on all sides gives no polarisation.", "The electrons' and the atoms' parts largely cancel, so e and the figures that follow from it are rough."]}, "run_times": {"this_property": ["r²SCAN DFPT Γ-point phonons, permittivity and Born charges with their ground state (8 atoms, 245 k-points, further k-points of its own for the field's response): 65 s on 16 vCPUs (Intel Xeon).", "r²SCAN single point with Berry-phase polarisation, 3 runs (8 atoms, 9×9×9 k-mesh): 79 s to 1.8 min each on 4 vCPUs (AMD EPYC), summing to 4.8 min.", "r²SCAN single point with Berry-phase polarisation, 2 runs (8 atoms, 9×9×9 k-mesh): 43 to 44 s each on 16 vCPUs (AMD EPYC).", "Together these used 60 vCPU-minutes."]}}